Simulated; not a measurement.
{"formula": "ZnS", "space_group": "P6_3mc", "property": "thermal expansion", "method": {"name": "the quasi-harmonic approximation to first order (Grüneisen's relation), by finite displacements in r²SCAN", "program": "The DFT code for the forces and stresses, with our own scripts for the phonons and their sums", "known_error": "In our test of r²SCAN on 31 insulators without moments, mostly simple and all bonded in three dimensions, the mean coefficient near 300 K was typically 9% from the measured one, and nine in ten were within 20%, while the seven whose axes were compared, all uniaxial, were typically 1 × 10⁻⁶/K off along an axis and 4 at worst, which a crystal that expands more may exceed."}, "notes": ["The phonons are frozen waves at 14 special wavevectors, in supercells of up to 48 atoms, with the crystal pulled and pushed by up to 0.8%.", "The modes and the stiffness are kept as at 0 K, so above 300 K a real crystal's coefficient usually rises further than these do.", "The full quasi-harmonic approximation, which lets the crystal soften as it swells and here, as a simplification, takes each frequency as a straight line in the strain, tends to overshoot in insulators.", "The listed modes are at the volume of 0 K, and their Grüneisen parameters are for pressure from all sides. A single mode's is less sure than a group's, above all at a low frequency.", "Left out are defects, melting and other changes of phase, and any anharmonicity beyond the modes' shift with strain.", "A mean coefficient is over the directions, and at one temperature unless a range is named. The bulk moduli are Reuss's bound. Those at 0 and 300 K are the static lattice's at those temperatures' volumes, so they have only the softening that comes from swelling. The modes are grouped by frequency, and their Grüneisen parameters are weighted by heat capacity. Those, the thermal pressures and any compliances are at the volume of 0 K with zero-point motion, and the mean coefficient is the thermal pressure over three times the modulus there.", "Wavevectors q are in the reciprocal axes of the conventional cell.", "The remaining notes are on the crystal's structure and ground state.", "The gap in r²SCAN is typically 20 to 30% too narrow, by our tests."], "structure": {"cell": {"a": 3.809, "c": 12.466}, "sites": [["Zn", "2a", 0, 0, 0], ["Zn", "2b", "1/3", "2/3", 0.2499], ["S", "2a", 0, 0, 0.1871], ["S", "2b", "1/3", "2/3", 0.4375]], "relaxed_in": "r²SCAN", "starting_structure": "a measured one from the Crystallography Open Database"}, "values": {"mean_linear_expansion_at_300_K_1e-6_per_K": 7.2, "expansion_by_axis_at_300_K_1e-6_per_K": {"a": 7.4, "b": 7.4, "c": 6.9}, "thermal_pressure_by_axis_at_300_K_MPa_per_K": {"a": 1.7, "b": 1.7, "c": 1.7}, "compliances_at_0_K_per_TPa": {"S11 + S12": 6.28, "S13": -1.88, "S33": 7.95}, "mean_linear_expansion_by_temperature_1e-6_per_K": {"100 K": 2.4, "200 K": 6.0, "300 K": 7.2, "400 K": 7.8, "500 K": 8.0, "700 K": 8.3, "1000 K": 8.4, "1300 K": 8.4}, "mean_linear_expansion_from_300_to_1000_K_1e-6_per_K": 8.1, "fully_quasi_harmonic_expansion_at_300_K_1e-6_per_K": 7.5, "mean_gruneisen_parameter_at_300_K": 0.88, "mean_frequency_by_third_of_the_modes_cm-1": {"lowest": 89, "middle": 231, "highest": 318}, "gruneisen_parameter_by_third_of_the_modes": {"lowest": -0.1, "middle": 1.4, "highest": 1.5}, "part_of_mean_expansion_by_third_of_the_modes_1e-6_per_K": {"lowest": -0.3, "middle": 3.8, "highest": 3.7}, "thermal_pressure_at_300_K_MPa_per_K": 1.7, "zero_point_swelling_percent_of_volume": 0.53, "volume_at_300_K_Å3_per_atom": 19.75, "density_at_300_K_g_per_cm3": 4.1, "static_bulk_modulus_GPa": 78, "bulk_modulus_at_0_K_GPa": 77, "bulk_modulus_at_300_K_GPa": 76, "heat_capacity_at_constant_pressure_at_300_K_J_per_K_mol_atoms": 22.7, "specific_heat_at_300_K_J_per_g_K": 0.465, "calculated_wavevectors": [{"at": "q = (0, 0, 1/6)", "percent_of_zone": 1.9, "modes_as_cm-1_and_gruneisen_parameter": [[12, -0.2], [12, -0.2], [27, 1.2], [51, -0.5], [51, -0.5], [63, -0.7], [63, -0.7], [72, -1.0], [72, -1.0], [122, 1.1], [158, 1.1], [194, 0.92], [272, 1.77], [272, 1.77], [274, 1.82], [274, 1.82], [280, 1.8], [280, 1.8], [283, 1.84], [283, 1.84], [336, 1.35], [337, 1.22], [338, 1.18], [341, 1.11]]}, {"at": "A", "percent_of_zone": 0.9, "modes_as_cm-1_and_gruneisen_parameter": [[34, -0.4], [34, -0.4], [34, -0.4], [34, -0.4], [69, -0.9], [69, -0.9], [69, -0.9], [69, -0.9], [77, 1.2], [77, 1.2], [182, 0.97], [182, 0.97], [273, 1.79], [273, 1.79], [273, 1.79], [273, 1.79], [281, 1.83], [281, 1.83], [281, 1.83], [281, 1.83], [336, 1.3], [336, 1.3], [340, 1.13], [340, 1.13]]}, {"at": "q = (1/6, 0, 1/6)", "percent_of_zone": 11.1, "modes_as_cm-1_and_gruneisen_parameter": [[45, -0.4], [46, -0.2], [67, -0.3], [75, -0.5], [80, 0.2], [82, -0.6], [89, 0.7], [95, 0.7], [102, 0.2], [134, 1.1], [158, 1.1], [185, 1.08], [274, 1.84], [275, 1.8], [279, 1.81], [284, 1.81], [287, 1.77], [289, 1.81], [293, 1.7], [298, 1.57], [335, 1.32], [335, 1.33], [336, 1.2], [339, 1.11]]}, {"at": "q = (1/6, 0, 1/2)", "percent_of_zone": 5.6, "modes_as_cm-1_and_gruneisen_parameter": [[55, -0.3], [55, -0.3], [62, 0.1], [62, 0.1], [80, -0.6], [80, -0.6], [99, 0.3], [99, 0.3], [110, 1.1], [110, 1.1], [176, 1.09], [176, 1.09], [277, 1.8], [277, 1.8], [281, 1.8], [281, 1.8], [287, 1.81], [287, 1.81], [297, 1.63], [297, 1.63], [334, 1.35], [334, 1.35], [338, 1.13], [338, 1.13]]}, {"at": "q = (1/3, 0, 1/6)", "percent_of_zone": 11.1, "modes_as_cm-1_and_gruneisen_parameter": [[67, -0.8], [75, -0.3], [81, -0.5], [87, -0.5], [88, -0.1], [91, -0.5], [99, 0.1], [119, 0.4], [157, 1.1], [176, 1.04], [184, 1.09], [192, 1.18], [283, 1.82], [284, 1.84], [288, 1.8], [294, 1.79], [296, 1.75], [299, 1.77], [303, 1.65], [307, 1.38], [330, 1.31], [331, 1.3], [335, 1.4], [337, 1.33]]}, {"at": "q = (1/3, 0, 1/2)", "percent_of_zone": 5.6, "modes_as_cm-1_and_gruneisen_parameter": [[73, -0.6], [73, -0.6], [78, -0.3], [78, -0.3], [90, -0.5], [90, -0.5], [111, 0.3], [111, 0.3], [166, 1.0], [166, 1.0], [189, 1.15], [189, 1.15], [285, 1.81], [285, 1.81], [289, 1.8], [289, 1.8], [297, 1.78], [297, 1.78], [306, 1.49], [306, 1.49], [330, 1.36], [330, 1.36], [336, 1.33], [336, 1.33]]}, {"at": "q = (1/2, 0, 1/6)", "percent_of_zone": 5.6, "modes_as_cm-1_and_gruneisen_parameter": [[73, -1.0], [81, -0.6], [85, -0.6], [89, -0.4], [90, -0.5], [93, -0.6], [108, 0.3], [109, 0.2], [186, 0.96], [187, 1.09], [200, 1.02], [205, 1.08], [286, 1.83], [288, 1.82], [293, 1.8], [298, 1.78], [300, 1.7], [304, 1.76], [305, 1.59], [309, 1.52], [325, 1.34], [328, 1.36], [334, 1.44], [336, 1.42]]}, {"at": "L", "percent_of_zone": 2.8, "modes_as_cm-1_and_gruneisen_parameter": [[78, -0.8], [78, -0.8], [91, -0.1], [91, -0.1], [92, -0.6], [92, -0.6], [103, 0.0], [103, 0.0], [189, 0.95], [189, 0.95], [200, 1.13], [200, 1.13], [289, 1.82], [289, 1.82], [294, 1.71], [294, 1.71], [302, 1.77], [302, 1.77], [308, 1.59], [308, 1.59], [326, 1.36], [326, 1.36], [335, 1.42], [335, 1.42]]}, {"at": "q = (1/6, 1/6, 1/6)", "percent_of_zone": 11.1, "modes_as_cm-1_and_gruneisen_parameter": [[69, -0.2], [77, 0.1], [83, -0.2], [89, 0.1], [93, 0.1], [96, 0.0], [101, 0.0], [117, 0.3], [137, 1.1], [162, 1.1], [173, 1.12], [185, 1.19], [280, 1.86], [286, 1.76], [291, 1.75], [292, 1.79], [294, 1.69], [296, 1.72], [304, 1.67], [305, 1.45], [332, 1.3], [333, 1.51], [334, 1.24], [336, 1.21]]}, {"at": "q = (1/6, 1/6, 1/2)", "percent_of_zone": 5.6, "modes_as_cm-1_and_gruneisen_parameter": [[70, -0.4], [70, -0.4], [84, 0.1], [84, 0.1], [96, 0.0], [96, 0.0], [111, 0.2], [111, 0.2], [148, 1.1], [148, 1.1], [181, 1.16], [181, 1.16], [282, 1.83], [282, 1.83], [291, 1.75], [291, 1.75], [296, 1.7], [296, 1.7], [305, 1.55], [305, 1.55], [332, 1.44], [332, 1.44], [335, 1.2], [335, 1.2]]}, {"at": "q = (1/3, 1/6, 1/6)", "percent_of_zone": 22.2, "modes_as_cm-1_and_gruneisen_parameter": [[82, -0.6], [86, -0.3], [93, -0.1], [96, 0.0], [103, 0.1], [107, 0.2], [108, 0.1], [117, 0.2], [173, 1.07], [185, 1.1], [192, 1.09], [195, 1.15], [289, 1.81], [291, 1.78], [297, 1.71], [298, 1.66], [301, 1.45], [302, 1.58], [310, 1.64], [312, 1.61], [327, 1.42], [330, 1.46], [332, 1.43], [336, 1.44]]}, {"at": "q = (1/3, 1/6, 1/2)", "percent_of_zone": 11.1, "modes_as_cm-1_and_gruneisen_parameter": [[83, -0.5], [83, -0.5], [98, 0.0], [98, 0.0], [104, 0.2], [104, 0.2], [111, 0.1], [111, 0.1], [180, 1.05], [180, 1.05], [193, 1.16], [193, 1.16], [289, 1.81], [289, 1.81], [300, 1.58], [300, 1.58], [300, 1.59], [300, 1.59], [311, 1.63], [311, 1.63], [328, 1.45], [328, 1.45], [334, 1.43], [334, 1.43]]}, {"at": "q = (1/3, 1/3, 1/6)", "percent_of_zone": 3.7, "modes_as_cm-1_and_gruneisen_parameter": [[84, -0.6], [93, -0.2], [93, -0.2], [107, 0.2], [116, 0.2], [116, 0.2], [120, 0.4], [120, 0.4], [180, 1.23], [187, 1.14], [187, 1.14], [194, 1.09], [292, 1.8], [296, 1.46], [297, 1.77], [297, 1.77], [305, 1.4], [305, 1.4], [316, 1.38], [317, 1.6], [326, 1.57], [326, 1.57], [336, 1.54], [336, 1.54]]}, {"at": "H", "percent_of_zone": 1.9, "modes_as_cm-1_and_gruneisen_parameter": [[92, -0.3], [92, -0.3], [96, -0.1], [96, -0.1], [118, 0.4], [118, 0.4], [120, 0.3], [120, 0.3], [187, 1.14], [187, 1.14], [188, 1.16], [188, 1.16], [294, 1.63], [294, 1.63], [296, 1.79], [296, 1.79], [305, 1.37], [305, 1.37], [316, 1.48], [316, 1.48], [327, 1.59], [327, 1.59], [336, 1.54], [336, 1.54]]}]}, "measured": ["Measured on ZnS (phase not stated): Grüneisen parameter 0.76 (298 K).", "Measured on ZnS (zincblende, F-43m): Grüneisen parameter -0.14 (low-temperature limit, from thermal expansion).", "Measured on ZnS (phase not stated): bulk modulus 77.1 GPa.", "Measured on ZnS (cubic ZnS type, F-43m): bulk modulus 76 GPa (mean cation polyhedral modulus, equals crystal's by symmetry).", "Measured on ZnS (zincblende, F-43m): bulk modulus 77 GPa (low-temperature limit).", "Measured on ZnS (wurtzite, P63mc): density 4.09 g/cm³ (natural mineral).", "Measured on ZnS (phase not stated): density 4.1 g/cm³.", "Measured on ZnS (wurtzite 2H, P63mc): density 4.09 g/cm³ (X-ray density).", "Measured on ZnS (phase not stated): heat capacity 45.8 J/(mol K), or 22.9 J/(K·mol of atoms) (CVD material).", "Measured on ZnS (phase not stated): heat capacity 45.19 J/(mol K), or 22.59 J/(K·mol of atoms) (298 K).", "Measured on ZnS (sphalerite, F-43m): heat capacity 46.12 J/(mol K).", "Measured on ZnS (phase not stated): linear thermal expansion coefficient 6.6 10⁻⁶/K.", "Measured on ZnS (hexagonal, P63mc): linear thermal expansion coefficient 6.5 10⁻⁶/K (in the basal plane).", "Measured on ZnS (α (hexagonal), P63mc): linear thermal expansion coefficient 4.59 10⁻⁶/K (single crystal, along c).", "Measured on ZnS (zincblende, F-43m): linear thermal expansion coefficient 6.36 10⁻⁶/K (300 K).", "Measured on ZnS (cubic, F-43m): linear thermal expansion coefficient 6.7 10⁻⁶/K.", "Measured on ZnS (hexagonal, P63mc): linear thermal expansion coefficient 4.6 10⁻⁶/K (along c).", "Measured: volume 19.81 Å³/atom (4-layer polytype, diffraction)."], "ground_state": {"method": "r²SCAN", "program": "dft", "energy_above_hull_meV_per_atom": 0, "magnetic_order": "none"}, "notes_on_the_results": {"notes": ["As a check, a set that samples the zone more coarsely (4 special wavevectors, in supercells of up to 32 atoms) gives a mean coefficient of 7.1 × 10⁻⁶/K and a mean Grüneisen parameter of 0.87. Along an axis the two sets' coefficients differ by up to 0.1 × 10⁻⁶/K. Both sets were chosen by the learned potentials PET-OMAD and PET-MAD, which give 6.8 and 7.4 × 10⁻⁶/K for the mean coefficient, on structures that the potentials relaxed and DFT didn't.", "In the coarser set of wavevectors, the Grüneisen parameters of the groups of modes differ by up to 0.05, and their mean frequencies by up to 1%.", "Modes with a negative Grüneisen parameter cancel 8% of what the rest adds to the mean coefficient. In the coarser set that share is 10%.", "In DFT the crystal has no imaginary mode at the wavevectors that were calculated for these numbers, near the volume that zero-point motion gives it. It is stable throughout the zone in the learned potentials PET-OMAD, PET-MAD and PET-OMat, on structures that the potentials relaxed and DFT didn't.", "A separate calculation of its harmonic spectrum, by frozen waves, found no imaginary mode at its own wavevectors."]}, "run_times": {"this_property": ["The learned potential PET-OMAD, relaxation, and quasi-harmonic phonons in supercells (8-atom unit cell): 87 s on 4 vCPUs (AMD EPYC).", "The learned potential PET-MAD, relaxation, and quasi-harmonic phonons in supercells (8-atom unit cell): 2.0 min on 4 vCPUs (AMD EPYC).", "The learned potential PET-OMat, relaxation, and quasi-harmonic phonons in supercells (8-atom unit cell): 59 s on 4 vCPUs (Intel Xeon).", "r²SCAN single point, 64 runs: from 8 s (8 atoms, 192 k-points) to 33 s (16 atoms, 48 k-points) on 4 vCPUs (AMD EPYC), summing to 22 min.", "r²SCAN single point, 536 runs: from 11 s (32 atoms, 24 k-points) to 96 s (48 atoms, 49 k-points) on 16 vCPUs, summing to 4.2 h.", "Together these used 69 vCPU-hours."]}}